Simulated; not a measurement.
{"formula": "LaCe2GeN5", "space_group": "I4/mcm", "property": "band gap", "method": {"name": "HSE06, without phonons or spin–orbit coupling, but for the values that name the coupling", "program": "dft", "known_error": "In our three tests on gaps that end in an empty f level, HSE06 without spin–orbit coupling lay 0 to 1.1 eV above the measured optical gap."}, "notes": ["Coordinates of k are in the reciprocal axes of the conventional cell."], "structure": {"cell": {"a": 6.661, "c": 11.299}, "sites": [["La", "4a", 0, 0, 0.25], ["Ce", "8h", 0.1819, 0.6819, 0], ["Ge", "4b", 0, 0.5, 0.25], ["N", "4c", 0, 0, 0], ["N", "16l", 0.1484, 0.6484, 0.358]], "relaxed_in": "r²SCAN", "starting_structure": "a calculated one from the Alexandria database"}, "values": {"band_gap_eV": 1.83, "gap_type": "direct", "valence_top_at": "zone-boundary point k = (0, 0, 1)", "conduction_bottom_at": "zone-boundary point k = (0, 0, 1)", "least_direct_gap_eV": 1.83, "band_gap_with_spin_orbit_eV": 1.79}, "ground_state": {"method": "r²SCAN", "program": "dft", "energy_above_hull_meV_per_atom": 0, "band_gap_eV": 0.99, "magnetic_order": "none"}, "notes_on_the_results": {"notes": ["The conduction bands are as low at Γ, to within 0.01 eV.", "The gap with spin–orbit coupling is HSE06's, less the 0.04 eV that the coupling takes from the gap in r²SCAN on this structure."]}, "run_times": {"this_property": ["HSE06 single point with band energies (18 atoms, 75 k-points, bands at 4 k-points): 2.9 min on 16 vCPUs (Intel Xeon).", "r²SCAN+SOC single point with band energies (18 atoms, 75 k-points, with a search for the band edges over many further k-points): 22 s on 16 vCPUs (Intel Xeon).", "Together these used 53 vCPU-minutes.", "Of these, the runs added for a study of the band edges with spin–orbit coupling (methods run: r²SCAN+SOC) used 5.9 vCPU-minutes.", "A calculation may also rest on runs that weren't added for it."]}}